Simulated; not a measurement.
{"formula": "CoRuGaGe", "space_group": "F-43m", "property": "relaxed structure and formation energy", "method": {"name": "r²SCAN", "program": "dft", "known_error": "On magnetic metals in our tests, it missed measured formation enthalpies by 0.08 eV per atom and volumes by 2% on average. Its competing phases and elements may have used any of our builds. Put on one zero, their energies agreed within 0.13 meV per atom in nine of ten, but about one magnetic run in fifty ended in another state."}, "notes": ["A learned potential took the relaxation's first steps, and DFT finished it. No distortion of lower symmetry was looked for, except any that an order of spins or orbitals brings, so the crystal may be unstable against one.", "The hull is built from a list of measured and predicted phases of these elements, in the same method. Most of those were relaxed by a learned potential and then loosely by DFT, which in a few left the potential's cell as it was.", "In our tests the cohesive energies of 22 transition metals missed by 0.4 eV per atom on average, and a compound carries its elements' errors in proportion.", "The states at the Fermi level are averaged over about 0.1 eV.", "Our list of phases has no other structure of this formula, so none was compared.", "r²SCAN puts the magnetic metals Cr, Fe and Co too low in energy beside many of their compounds, so one that has been made can seem unstable, most of all where that element is among its competing phases. In our tests, the formation energies of CoSb, Co₂P, Zr₂Co, HfCo₂, FeGe, FeSi and Cr₃Si lay about 0.1 to 0.2 eV per atom above measured ones, but those of Pt's alloys with Cr or Fe (CrPt₃, FePt, FePt₃ and Fe₃Pt) lay about as far below.", "r²SCAN can give a metal moments that are too large, or that the real one lacks, and can choose the wrong order."], "caution": "Some of these results are doubtful; see the notes after them.", "structure": {"cell": {"a": 5.893}, "sites": [["Co", "4a", 0, 0, 0], ["Ru", "4b", 0.5, 0.5, 0.5], ["Ga", "4c", 0.25, 0.25, 0.25], ["Ge", "4d", 0.75, 0.75, 0.75]], "relaxed_in": "r²SCAN", "before_relaxation": {"source": "a calculated one from the Alexandria database", "space_group": "F-43m", "cell": {"a": 5.941}, "sites": [["Co", "4a", 0, 0, 0], ["Ru", "4b", 0.5, 0.5, 0.5], ["Ga", "4c", 0.25, 0.25, 0.25], ["Ge", "4d", 0.75, 0.75, 0.75]]}}, "values": {"formation_energy_eV_per_atom": -0.141, "energy_above_hull_meV_per_atom": 138, "cohesive_energy_eV_per_atom": 4.58, "band_gap_eV": 0.0, "states_at_fermi_level_per_eV_per_atom": 0.3, "unenhanced_sommerfeld_coefficient_mJ_per_K2_per_mol_of_atoms": 0.7, "density_g_per_cm3": 9.81, "volume_Å3_per_atom": 12.79, "magnetic_order": "antiferromagnetic", "kind_of_order_is_decided_in_this_method": true, "net_moment_μB_per_formula_unit": 0.0, "dimensions_of_bonding": 3, "is_polar": false, "nearest_neighbours_Å": {"Co–Ge": 2.55, "Ru–Ga": 2.55}, "neighbours": {"Co": "4 Ge at 2.55 Å, 4 Ga at 2.55 Å and 6 Ru at 2.95 Å", "Ru": "4 Ga at 2.55 Å, 4 Ge at 2.55 Å and 6 Co at 2.95 Å", "Ga": "4 Ru at 2.55 Å, 4 Co at 2.55 Å and 6 Ge at 2.95 Å", "Ge": "4 Co at 2.55 Å, 4 Ru at 2.55 Å and 6 Ga at 2.95 Å"}, "lowest_mixture_of_other_formulas": [{"formula": "RuGa2", "space_group": "Fddd", "share_of_atoms": 0.375, "formation_energy_eV_per_atom": -0.439, "structure_is_from": "the Materials Project"}, {"formula": "Ru2Ge3", "space_group": "Pbcn", "share_of_atoms": 0.312, "formation_energy_eV_per_atom": -0.326, "structure_is_from": "the Materials Project"}, {"formula": "Co", "share_of_atoms": 0.188}, {"formula": "CoGe", "space_group": "Pnma", "share_of_atoms": 0.125, "formation_energy_eV_per_atom": -0.104, "structure_is_by_analogy": true}], "energy_above_that_mixture_meV_per_atom": 138}, "notes_on_the_results": {"notes": ["The formation energy is relative to ferromagnetic fcc Co (lower in r²SCAN than its usual form), hcp Ru, α-Ga and diamond Ge.", "In its magnetic order, a distortion strains the crystal by up to 0.4%, which is averaged out in the structure that is given.", "Its electrons could fill whole bands, but these overlap the next by at least 1.05 eV."]}, "run_times": {"relaxation_and_ground_state": ["The learned potential PET-OMat, first guess at the structure, which DFT may not use (4 atoms): 13 s on 4 vCPUs (AMD EPYC).", "r²SCAN single point, 11 runs: from 5 s (4 atoms, 9×9×9 k-mesh, light settings) to 30 s (8 atoms, 864 k-points, spin-polarised) on 4 vCPUs (AMD EPYC), summing to 2.5 min.", "r²SCAN relaxation, 2 runs (4 atoms, 9×9×9 k-mesh, spin-polarised): 13 s (5 steps) and 13 s (4 steps) on 4 vCPUs (AMD EPYC).", "r²SCAN relaxation, 4 runs (spin-polarised): from 12 s (4 atoms, 16×16×16 k-mesh, 4 steps) to 18 s (8 atoms, 864 k-points, 4 steps) on 16 vCPUs (AMD EPYC), summing to 60 s.", "r²SCAN single point with band energies (8 atoms, 864 k-points, bands at 207 k-points, spin-polarised): 19 s on 16 vCPUs (AMD EPYC).", "Together these used 34 vCPU-minutes."]}}